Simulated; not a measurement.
{"formula": "CaMnOSe", "space_group": "Pca2_1", "property": "relaxed structure and formation energy", "method": {"name": "r²SCAN", "program": "dft", "known_error": "On compounds other than oxides and halides in our tests, it missed measured formation enthalpies by 0.06 eV per atom and volumes by 1.6% on average. Its competing phases and elements may have used any of our builds. Put on one zero, their energies agreed within 0.13 meV per atom in nine of ten, but about one magnetic run in fifty ended in another state."}, "notes": ["A learned potential took the relaxation's first steps, and DFT finished it. No distortion of lower symmetry was looked for, except any that an order of spins or orbitals brings, so the crystal may be unstable against one.", "The hull is built from a list of measured and predicted phases of these elements, in the same method. Most of those were relaxed by a learned potential and then loosely by DFT, which in a few left the potential's cell as it was.", "In our tests the cohesive energies of 22 transition metals missed by 0.4 eV per atom on average, and a compound carries its elements' errors in proportion.", "Our list of phases has no other structure of this formula, so none was compared.", "r²SCAN can choose the wrong magnetic order, or give one to a crystal that really has none."], "caution": "Some of these results are doubtful; see the notes after them.", "values": {"formation_energy_eV_per_atom": -2.11, "energy_above_hull_meV_per_atom": 7, "cohesive_energy_eV_per_atom": 4.78, "band_gap_eV": 2.17, "gap_is_direct": false, "least_direct_gap_eV": 2.29, "density_g_per_cm3": 4.01, "volume_Å3_per_atom": 19.66, "magnetic_order": "antiferromagnetic", "kind_of_order_is_decided_in_this_method": true, "net_moment_μB_per_formula_unit": 0.0, "dimensions_of_bonding": 3, "is_polar": true, "nearest_neighbours_Å": {"Mn–O": 1.97, "Ca–O": 2.29, "Mn–Se": 2.62}, "neighbours": {"Ca": "1 O at 2.29 Å and 5 Se at 2.92 to 3.03 Å [CaOSe₅ octahedron, angles 79 to 104°]", "Mn": "3 O (1 at 1.97 and 2 at 2.04 Å) and 1 Se at 2.62 Å [MnO₃Se, with angles of 93 to 119°]", "O": "3 Mn (1 at 1.97 and 2 at 2.04 Å) and 1 Ca at 2.29 Å", "Se": "1 Mn at 2.62 Å and 5 Ca at 2.92 to 3.03 Å"}, "shortest_distances_of_other_pairs_Å": {"Mn–Mn": 3.2, "Ca–Mn": 3.36}, "lowest_mixture_of_other_formulas": [{"formula": "CaSe", "space_group": "Fm-3m", "share_of_atoms": 0.5, "formation_energy_eV_per_atom": -2.324, "structure_is_from": "the Materials Project"}, {"formula": "MnO", "space_group": "I-4m2", "share_of_atoms": 0.5, "formation_energy_eV_per_atom": -1.911, "structure_is_from": "our own calculations"}], "energy_above_that_mixture_meV_per_atom": 7}, "structure": {"cell": {"a": 5.963, "b": 9.027, "c": 5.845}, "sites": [["Ca", "4a", 0.0055, 0.1722, 0], ["Mn", "4a", 0.1028, 0.435, 0.3944], ["O", "4a", 0.0907, 0.4179, 0.0462], ["Se", "4a", 0.0107, 0.8368, 0.0006]], "relaxed_in": "r²SCAN", "before_relaxation": {"source": "a calculated one from the Open Quantum Materials Database", "space_group": "Pca2_1", "cell": {"a": 6.052, "b": 9.13, "c": 5.86}, "sites": [["Ca", "4a", 0.0018, 0.1712, 0], ["Mn", "4a", 0.1053, 0.4263, 0.3974], ["O", "4a", 0.0821, 0.4135, 0.0425], ["Se", "4a", 0.0108, 0.8423, 0.002]]}}, "notes_on_the_results": {"notes": ["Through its 1 O and 5 Se, Ca shares edges with 8 Ca and 2 Mn, and corners with 4 Ca (Ca–Se–Ca 175 to 177°) and 4 Mn. Through its 3 O and 1 Se, Mn shares edges with 2 Ca, and corners with 4 Ca and 6 Mn (Mn–O–Mn 106 to 115°).", "The formation energy is relative to fcc Ca, antiferromagnetic δ-Mn (lower in r²SCAN than its usual form), O₂ molecules and trigonal Se.", "The MnO in the mixture lies 37 meV per atom below its usual form, which is in space group Fm-3m (COD 9006658).", "A non-collinear magnetic order, of which none was calculated, is likely to be lower.", "The band gap is indirect, from the zone-boundary point k = (0.5, 0, 0) to Γ. The least direct gap lies at Γ. Here k is in the reciprocal axes of the conventional cell.", "Without a U, the gap in r²SCAN of a compound with moments on an open d shell can be several times too narrow."]}, "run_times": {"relaxation_and_ground_state": ["The learned potential PET-OMat, first guess at the structure, which DFT may not use (16 atoms): 10 s on 4 vCPUs (AMD EPYC).", "r²SCAN single point, 12 runs (spin-polarised): from 13 s (16 atoms, 24 k-points, light settings) to 27 s (32 atoms, 12 k-points, light settings) on 4 vCPUs (AMD EPYC), summing to 3.9 min.", "r²SCAN single point, 11 runs (spin-polarised): from 7 s (32 atoms, 12 k-points, light settings) to 44 s (32 atoms, 60 k-points) on 16 vCPUs, summing to 3.5 min.", "r²SCAN relaxation, 4 runs (spin-polarised): from 16 s (16 atoms, 36 k-points, 6 steps) to 41 s (16 atoms, 36 k-points, 5 steps) on 16 vCPUs, summing to 1.7 min.", "r²SCAN single point with band energies, 2 runs (16 atoms, 120 k-points, spin-polarised): 26 s (bands at 19 k-points) and 47 s (bands at 94 k-points) on 16 vCPUs (AMD EPYC).", "Together these used 2.0 vCPU-hours."]}}